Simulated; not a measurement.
{"formula": "K2Ag2Au", "space_group": "Immm", "property": "plasma frequency and Fermi velocity", "method": {"name": "r²SCAN", "program": "The DFT code and BoltzTraP2 26.3.1", "known_error": "In our tests on 28 metals, its plasma frequencies missed the measured ones by 13% in the median and were mostly too high, most of all in the magnets Fe and FeSn, at 1.7 and 2.6 times the measured."}, "notes": ["BoltzTraP2 interpolated the bands from 258 irreducible k-points. The sums over the Fermi surface are at 300 K, without spin–orbit coupling. The plasma frequency is Drude's, unscreened. All electrons are taken to have one mean free path λ, which isn't calculated. Correlations that make electrons heavier are left out."], "values": {"plasma_frequency_eV": 4.04, "rms_fermi_velocity_1e5_m_per_s": 8.71, "resistivity_times_mean_free_path_1e-16_ohm_m2": 27.0, "lowest_plasma_frequency_eV": 2.87, "highest_plasma_frequency_eV": 4.69, "resistivity_times_mean_free_path_along_best_axis_1e-16_ohm_m2": 22.4, "resistivity_times_mean_free_path_along_worst_axis_1e-16_ohm_m2": 43.8}, "structure": {"cell": {"a": 4.911, "b": 5.569, "c": 10.282}, "sites": [["K", "4i", 0, 0, 0.3047], ["Ag", "4g", 0, 0.2523, 0], ["Au", "2b", 0, 0.5, 0.5]], "relaxed_in": "r²SCAN", "starting_structure": "a calculated one from the Open Quantum Materials Database"}, "ground_state": {"method": "r²SCAN", "program": "dft", "energy_above_hull_meV_per_atom": 18, "magnetic_order": "none"}, "notes_on_the_results": {"notes": ["The plasma frequency is 4.69 eV along a, 4.34 along b and 2.87 along c, with a root mean square of 4.04. On their own k-mesh, these sums have 0.23 states per eV and atom at the Fermi level.", "The resistivity times λ is 22.4 × 10⁻¹⁶ Ω m² along a, 22.8 along b and 43.8 along c, with a harmonic mean of 27.0."]}, "run_times": {"this_property": ["r²SCAN single point with band energies, 2 runs (5 atoms, 320 k-points): 18 s (bands at 110 k-points) and 34 s (bands at 258 k-points) on 4 vCPUs (Intel Xeon).", "r²SCAN single point with band energies (5 atoms, 320 k-points, bands at 320 k-points): 5 s on 16 vCPUs (AMD EPYC).", "BoltzTraP2, band interpolation and Boltzmann transport, 2 runs (5 atoms, 3 bands): 8 s (110 irreducible k-points) and 8 s (258 irreducible k-points) on 4 vCPUs (Intel Xeon).", "Together these used 5.9 vCPU-minutes."]}}